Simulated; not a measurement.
{"material": "Re₂P on InAlP₂(001)", "family": "metallic compounds on III–V and II–VI semiconductors", "design": {"semiconductor": "InAlP2", "face": "(001)", "contact": "Re2P"}, "name": "Re₂P on InAlP₂(001)", "semiconductor": "InAlP2", "semiconductor_face": "(001)", "contact": "Re2P", "contact_structure": "relaxed from COD 9009204", "contact_space_group": "Pnma", "spin": "none, so any magnetic order is left out", "terminating_element": null, "segregated_element": null, "method": "Periodic cells of alternating semiconductor and contact, each with two interfaces and its own orientation of the contact, which takes the strain. The learned potential PET-MAD chose each cell's endings and arrangement. Our DFT code then relaxed all but the semiconductor's middle in r²SCAN (PAW, 480 eV). A barrier joins r²SCAN's Fermi level to the bulk's HSE06 band edges through the electrostatic potential in that middle, with spin–orbit coupling in the valence edge. It and the interface energy are means of the cell's two interfaces. The interface energy is against the bulk semiconductor and the strained contact, whose strain energy is the learned potential's, at the chemical potentials given, which are in the middle of any range that is left free, and against the pure element for any added atoms. That with no reservoir has each cell at the potentials that favour it least, of those that the two crystals allow with the difference between the two mixed elements held as given. A relaxation has settled once its forces are under 0.12 eV/Å and the next step promises under 0.03 eV, or once they are under 0.35 eV/Å and two steps have gained under 0.03 eV.", "check_against_measurements": {"summary": "This method failed its comparison with measurements on such contacts. Against 47 published barriers of cleanly laid contacts on III–V crystals, nearly all pure metals and two on an antimony-covered face, it was 0.30 eV off (root mean square), and 0.19 eV too low on average. The difference between two contacts on one crystal was 0.22 eV off, which is worse than the 0.17 eV of predicting none, though the difference between two semiconductors under one metal did beat that. These compounds, the ordered alloys and interface energies are unchecked. So these values are this method's, and aren't known to be a real contact's.", "properties": {}}, "notes": ["every interface is clean and at 0 K; the search lets the outer 3 to 4 Å of each crystal mix, which for a reactive metal can take up most or all of the contact, as that may be only 11 Å thick", "the search is short and can miss the lowest arrangement, and the barriers have no image lowering or band bending", "the k-mesh is shifted to leave out the zone's centre, so states at a band's very edge aren't sampled; a negative barrier means that the Fermi level lies in the band, and its size is rough", "VASP supplied the band edges' small steps from the k-mesh to the true extrema, and the spin–orbit shift", "the two mixed elements' chemical potentials differ as the energies of formation of InP and AlP do, or as nearly as the contact allows", "InAlP₂ is an ordered crystal, which stands for the alloy with equal parts"], "caution": "Some of these results are doubtful; see the notes after them.", "electron_barrier_eV": 1.08, "hole_barrier_eV": 1.15, "hse06_band_gap_eV": 2.23, "interface_energy_J_per_m2": 1.4, "interface_energy_with_no_reservoir_J_per_m2": 1.54, "values_are": "means over the cells", "cells_without_a_result": 0, "barrier_standard_error_eV": 0.12, "barrier_standard_error_is": "from these cells' scatter", "chemical_potentials_against_the_elements_eV": {"In": -0.36, "Al": -1.1, "P": -0.36, "Re": -0.28}, "cells": [{"contact_face": "(101)", "contact_strains_percent": [-1.1, -3.7], "area_angstrom2": 64.4, "formula": "Al16In21P60Re48", "electron_barrier_eV": 0.85, "hole_barrier_eV": 1.38, "interface_energy_J_per_m2": 1.31, "rough_electron_barriers_at_the_semiconductors_upper_and_lower_faces_from_the_field_in_its_middle_eV": [1.14, 0.56], "k_mesh": [6, 2, 1], "largest_force_eV_per_angstrom": 0.061, "relaxation_settled": true, "thickest_mixed_layer_angstrom": 0.0, "contact_atoms": 73, "contact_atoms_over_3.6_angstrom_from_the_semiconductors": 51, "structure_from_the_learned_potential": {"lattice_angstrom": [[4.012, 4.012, 0.0], [-8.024, 8.024, 0.0], [0.411, -0.744, 41.465]], "species": ["Re", "Re", "Re", "Re", "Re", "Re", "Re", "Re", "Re", "Re", "P", "P", "Re", "Re", "P", "P", "P", "In", "P", "P", "In", "In", "In", "In", "P", "P", "P", "P", "Al", "Al", "Al", "Al", "P", "P", "P", "P", "In", "In", "In", "In", "P", "P", "P", "P", "Al", "Al", "Al", "Al", "P", "P", "P", "P", "In", "In", "In", "In", "P", "P", "P", "P", "Al", "Al", "Al", "Al", "P", "P", "P", "P", "In", "In", "In", "In", "P", "P", "P", "P", "Al", "Al", "Al", "Al", "P", "P", "P", "P", "In", "In", "In", "In", "P", "P", "P", "Re", "Re", "P", "P", "Re", "Re", "Re", "Re", "Re", "Re", "Re", "Re", "Re", "Re", "Re", "Re", "P", "P", "Re", "Re", "P", "P", "P", "P", "Re", "Re", "P", "P", "Re", "Re", "Re", "Re", "Re", "Re", "Re", "Re", "Re", "Re", "Re", "Re", "P", "P", "Re", "Re", "P", "P", "P", "P", "Re", "Re", "P", "P", "Re", "Re"], "cartesian_positions_angstrom": [[-6.663, 9.089, -15.152], [-4.678, 11.083, -15.126], [-1.364, 1.78, -14.885], [0.647, 3.773, -14.861], [-3.6, 6.037, -14.44], [-1.568, 7.965, -14.402], [-6.202, 6.602, -14.026], [-4.234, 8.625, -14.007], [-1.146, 5.483, -13.593], [-3.109, 3.595, -13.541], [1.133, 5.308, -13.132], [-0.234, 2.647, -12.98], [0.057, 0.302, -12.912], [2.089, 2.311, -12.748], [-4.674, 5.129, -12.46], [-3.648, 10.083, -12.176], [-5.748, 8.083, -12.139], [-2.749, 7.316, -11.948], [-1.57, 3.93, -11.73], [2.182, 4.41, -11.469], [-5.969, 6.151, -10.099], [2.022, 2.04, -9.94], [-2.006, 5.908, -9.754], [-1.955, 2.263, -9.709], [-3.97, 10.036, -8.377], [-4.087, 5.968, -8.304], [0.091, 2.018, -8.273], [0.004, 6.05, -8.256], [-4.023, 8.032, -7.044], [-3.991, 12.001, -7.013], [0.048, 4.015, -6.962], [-4.06, 4.036, -6.939], [-2.052, 8.018, -5.693], [-6.007, 8.022, -5.717], [2.043, 4.018, -5.698], [-1.998, 4.013, -5.719], [-2.006, 6.018, -4.14], [-2.006, 10.03, -4.14], [2.006, 2.006, -4.14], [2.006, 6.018, -4.14], [0.0, 6.018, -2.588], [-4.012, 6.018, -2.588], [-4.012, 10.03, -2.588], [0.0, 2.006, -2.588], [0.0, 8.024, -1.294], [-4.012, 8.024, -1.294], [0.0, 0.0, -1.294], [0.0, 4.012, -1.294], [-2.006, 8.024, 0.0], [-6.018, 8.024, 0.0], [2.006, 4.012, 0.0], [-2.006, 4.012, 0.0], [-2.006, 6.018, 1.552], [-2.006, 10.03, 1.552], [2.006, 2.006, 1.552], [2.006, 6.018, 1.552], [0.0, 6.018, 3.104], [-4.012, 6.018, 3.104], [-4.012, 10.03, 3.104], [0.0, 2.006, 3.104], [0.0, 8.024, 4.398], [-4.012, 8.024, 4.398], [0.0, 0.0, 4.398], [0.0, 4.012, 4.398], [-2.004, 8.042, 5.689], [-6.019, 8.01, 5.694], [2.007, 3.994, 5.697], [-2.007, 4.004, 5.694], [-2.028, 6.031, 7.22], [-1.993, 1.992, 7.244], [-6.02, 10.008, 7.254], [-6.02, 6.021, 7.273], [-0.019, 6.025, 8.752], [0.004, 1.953, 8.816], [-4.02, 9.98, 8.822], [-4.0, 6.078, 8.819], [-4.013, 4.033, 10.027], [0.004, 4.015, 10.032], [-3.991, 11.957, 10.127], [-4.007, 8.043, 10.224], [-2.027, 3.956, 11.292], [1.979, 4.003, 11.369], [-1.898, 8.107, 11.425], [-6.049, 7.924, 11.524], [1.285, 2.001, 12.793], [-1.847, 5.974, 12.842], [-1.926, 2.017, 12.975], [-5.931, 5.935, 13.327], [-3.416, 7.346, 14.462], [-0.421, 4.599, 14.592], [-3.74, 3.783, 14.704], [-0.165, 2.263, 15.2], [1.83, 4.342, 15.327], [-5.768, 9.888, 15.453], [-7.771, 7.854, 15.466], [-3.307, 9.396, 15.76], [-5.344, 7.337, 15.849], [-2.046, 4.101, 16.364], [-0.007, 6.134, 16.416], [-4.745, 4.796, 16.626], [-2.735, 6.801, 16.661], [-6.913, 8.999, 17.347], [-4.904, 10.994, 17.356], [-1.594, 1.69, 17.496], [0.414, 3.669, 17.514], [-6.4, 6.446, 18.167], [-4.392, 8.464, 18.116], [-3.934, 5.981, 18.448], [-1.914, 8.011, 18.448], [-3.345, 3.428, 18.751], [-1.343, 5.429, 18.734], [-0.565, 0.637, 19.391], [1.433, 2.648, 19.405], [-1.165, 3.259, 19.494], [0.846, 5.248, 19.464], [-6.407, 8.483, 20.138], [-4.404, 10.49, 20.141], [-5.839, 5.905, 20.404], [-3.834, 7.917, 20.387], [-3.372, 5.448, 20.706], [-1.36, 7.453, 20.702], [-0.137, 2.213, 21.362], [1.869, 4.226, 21.357], [-2.836, 2.91, 21.567], [-0.832, 4.914, 21.568], [-5.032, 7.109, 22.215], [-3.029, 9.111, 22.218], [-7.731, 7.797, 22.471], [-5.722, 9.811, 22.462], [-4.503, 4.572, 23.043], [-2.497, 6.58, 23.034], [-2.029, 4.102, 23.383], [-0.013, 6.107, 23.379], [-1.451, 1.526, 23.696], [0.555, 3.527, 23.695], [-6.728, 6.783, 24.36], [-4.696, 8.781, 24.313], [0.728, 1.351, 24.443], [2.723, 3.371, 24.48], [-4.532, 6.607, 25.006], [-2.524, 8.601, 25.038], [-3.947, 4.01, 25.258], [-1.914, 6.012, 25.224], [-1.472, 3.554, 25.669], [0.534, 5.557, 25.639]]}, "structure_relaxed_in_r2scan": {"lattice_angstrom": [[4.012, 4.012, 0.0], [-8.024, 8.024, 0.0], [0.398, -0.718, 41.461]], "species": ["Re", "Re", "Re", "Re", "Re", "Re", "Re", "Re", "Re", "Re", "P", "P", "Re", "Re", "P", "P", "P", "In", "P", "P", "In", "In", "In", "In", "P", "P", "P", "P", "Al", "Al", "Al", "Al", "P", "P", "P", "P", "In", "In", "In", "In", "P", "P", "P", "P", "Al", "Al", "Al", "Al", "P", "P", "P", "P", "In", "In", "In", "In", "P", "P", "P", "P", "Al", "Al", "Al", "Al", "P", "P", "P", "P", "In", "In", "In", "In", "P", "P", "P", "P", "Al", "Al", "Al", "Al", "P", "P", "P", "P", "In", "In", "In", "In", "P", "P", "P", "Re", "Re", "P", "P", "Re", "Re", "Re", "Re", "Re", "Re", "Re", "Re", "Re", "Re", "Re", "Re", "P", "P", "Re", "Re", "P", "P", "P", "P", "Re", "Re", "P", "P", "Re", "Re", "Re", "Re", "Re", "Re", "Re", "Re", "Re", "Re", "Re", "Re", "P", "P", "Re", "Re", "P", "P", "P", "P", "Re", "Re", "P", "P", "Re", "Re"], "cartesian_positions_angstrom": [[-6.697, 9.089, -15.182], [-4.696, 11.075, -15.123], [-1.389, 1.759, -14.893], [0.644, 3.749, -14.882], [-3.604, 6.0, -14.44], [-1.568, 7.948, -14.408], [-6.207, 6.587, -14.009], [-4.248, 8.617, -14.023], [-1.13, 5.454, -13.583], [-3.114, 3.532, -13.551], [1.145, 5.256, -13.118], [-0.286, 2.682, -13.001], [0.035, 0.313, -12.955], [2.055, 2.314, -12.788], [-4.7, 5.118, -12.435], [-3.665, 10.108, -12.174], [-5.794, 8.067, -12.096], [-2.816, 7.279, -11.994], [-1.628, 3.931, -11.728], [2.227, 4.382, -11.45], [-5.97, 6.069, -10.079], [2.048, 2.033, -9.963], [-2.009, 6.088, -9.718], [-1.976, 2.244, -9.714], [-3.969, 10.018, -8.365], [-4.09, 5.972, -8.269], [0.094, 2.008, -8.307], [0.01, 6.053, -8.238], [-4.033, 8.025, -7.024], [-3.993, 11.998, -7.025], [0.048, 3.999, -6.979], [-4.047, 4.036, -6.926], [-2.05, 8.018, -5.684], [-6.02, 8.025, -5.706], [2.042, 4.017, -5.701], [-1.987, 4.012, -5.707], [-2.006, 6.018, -4.14], [-2.006, 10.03, -4.14], [2.006, 2.006, -4.14], [2.006, 6.018, -4.14], [0.0, 6.018, -2.588], [-4.012, 6.018, -2.588], [-4.012, 10.03, -2.588], [0.0, 2.006, -2.588], [0.0, 8.024, -1.294], [-4.012, 8.024, -1.294], [0.0, 0.0, -1.294], [0.0, 4.012, -1.294], [-2.006, 8.024, 0.0], [-6.018, 8.024, 0.0], [2.006, 4.012, 0.0], [-2.006, 4.012, 0.0], [-2.006, 6.018, 1.552], [-2.006, 10.03, 1.552], [2.006, 2.006, 1.552], [2.006, 6.018, 1.552], [0.0, 6.018, 3.104], [-4.012, 6.018, 3.104], [-4.012, 10.03, 3.104], [0.0, 2.006, 3.104], [0.0, 8.024, 4.398], [-4.012, 8.024, 4.398], [0.0, 0.0, 4.398], [0.0, 4.012, 4.398], [-2.002, 8.051, 5.684], [-6.018, 8.019, 5.691], [2.008, 4.001, 5.692], [-2.006, 4.006, 5.689], [-2.013, 6.037, 7.212], [-1.987, 1.994, 7.248], [-6.009, 10.018, 7.256], [-6.004, 6.029, 7.275], [-0.012, 6.033, 8.749], [0.016, 1.962, 8.809], [-4.008, 9.997, 8.817], [-3.98, 6.087, 8.805], [-3.997, 4.048, 10.02], [-0.005, 4.02, 10.028], [-3.983, 11.973, 10.126], [-3.992, 8.05, 10.204], [-2.023, 3.962, 11.307], [1.982, 4.041, 11.344], [-1.888, 8.149, 11.408], [-6.03, 7.934, 11.527], [1.34, 2.038, 12.772], [-1.769, 6.014, 12.796], [-1.93, 2.023, 13.009], [-5.922, 5.96, 13.32], [-3.395, 7.282, 14.457], [-0.434, 4.597, 14.576], [-3.786, 3.775, 14.72], [-0.112, 2.216, 15.187], [1.828, 4.352, 15.372], [-5.759, 9.858, 15.473], [-7.76, 7.83, 15.468], [-3.363, 9.407, 15.727], [-5.336, 7.341, 15.875], [-2.048, 4.11, 16.374], [-0.044, 6.112, 16.424], [-4.747, 4.78, 16.658], [-2.762, 6.817, 16.671], [-6.929, 9.001, 17.355], [-4.929, 10.997, 17.351], [-1.604, 1.663, 17.503], [0.406, 3.644, 17.537], [-6.417, 6.439, 18.181], [-4.403, 8.47, 18.152], [-3.958, 6.002, 18.467], [-1.939, 8.016, 18.479], [-3.355, 3.423, 18.74], [-1.37, 5.44, 18.723], [-0.599, 0.656, 19.403], [1.41, 2.658, 19.423], [-1.19, 3.279, 19.515], [0.821, 5.248, 19.467], [-6.428, 8.483, 20.128], [-4.421, 10.498, 20.141], [-5.846, 5.899, 20.402], [-3.85, 7.914, 20.393], [-3.392, 5.449, 20.692], [-1.374, 7.448, 20.704], [-0.167, 2.222, 21.355], [1.836, 4.237, 21.359], [-2.866, 2.925, 21.568], [-0.862, 4.928, 21.565], [-5.046, 7.102, 22.218], [-3.035, 9.104, 22.218], [-7.738, 7.788, 22.46], [-5.732, 9.807, 22.447], [-4.535, 4.588, 23.088], [-2.528, 6.594, 23.081], [-2.042, 4.104, 23.38], [-0.046, 6.122, 23.374], [-1.468, 1.513, 23.685], [0.547, 3.525, 23.688], [-6.742, 6.788, 24.339], [-4.707, 8.775, 24.285], [0.714, 1.346, 24.401], [2.712, 3.364, 24.466], [-4.549, 6.605, 25.016], [-2.54, 8.609, 25.039], [-3.934, 3.984, 25.258], [-1.917, 5.991, 25.238], [-1.501, 3.554, 25.657], [0.511, 5.55, 25.603]]}}, {"contact_face": "(001)", "contact_strains_percent": [2.6, -3.7], "area_angstrom2": 64.4, "formula": "Al16In16P54Re36", "electron_barrier_eV": 1.28, "hole_barrier_eV": 0.95, "interface_energy_J_per_m2": 1.22, "rough_electron_barriers_at_the_semiconductors_upper_and_lower_faces_from_the_field_in_its_middle_eV": [1.15, 1.41], "k_mesh": [4, 4, 1], "largest_force_eV_per_angstrom": 0.089, "relaxation_settled": true, "thickest_mixed_layer_angstrom": 0.0, "contact_atoms": 56, "contact_atoms_over_3.6_angstrom_from_the_semiconductors": 32, "structure_from_the_learned_potential": {"lattice_angstrom": [[8.024, 0.0, 0.0], [0.0, 8.024, 0.0], [0.911, -2.586, 35.511]], "species": ["P", "P", "P", "P", "Re", "Re", "Re", "Re", "Re", "Re", "Re", "Re", "P", "P", "Re", "Re", "P", "P", "Re", "Re", "P", "P", "In", "In", "In", "In", "P", "P", "P", "P", "Al", "Al", "Al", "Al", "P", "P", "P", "P", "In", "In", "In", "In", "P", "P", "P", "P", "Al", "Al", "Al", "Al", "P", "P", "P", "P", "In", "In", "In", "In", "P", "P", "P", "P", "Al", "Al", "Al", "Al", "P", "P", "P", "P", "In", "In", "In", "In", "P", "P", "P", "P", "Al", "Al", "Al", "Al", "P", "P", "P", "P", "P", "P", "P", "P", "Re", "Re", "Re", "Re", "Re", "Re", "Re", "Re", "P", "P", "P", "P", "Re", "Re", "Re", "Re", "Re", "Re", "Re", "Re", "P", "P", "P", "P", "Re", "Re", "Re", "Re", "Re", "Re", "Re", "Re"], "cartesian_positions_angstrom": [[0.879, 6.31, -15.222], [4.891, 2.298, -15.222], [2.938, 4.226, -15.193], [6.95, 0.214, -15.193], [4.587, 5.982, -14.954], [0.575, 1.97, -14.954], [2.615, 7.948, -14.928], [6.627, 3.936, -14.928], [4.939, 0.286, -13.6], [0.927, 4.298, -13.6], [2.892, 2.232, -13.604], [6.904, 6.243, -13.604], [2.624, 6.016, -13.303], [6.636, 2.005, -13.303], [4.714, 5.946, -12.265], [0.702, 1.934, -12.265], [4.275, 3.648, -12.232], [0.263, 7.66, -12.232], [2.61, 8.008, -12.105], [6.622, 3.997, -12.105], [4.845, 0.08, -11.226], [0.834, 4.092, -11.226], [6.036, 2.189, -9.972], [2.024, 6.201, -9.972], [6.105, 5.792, -9.817], [2.093, 1.78, -9.817], [4.008, 5.978, -8.302], [8.02, 1.966, -8.302], [0.055, 6.076, -8.281], [4.067, 2.065, -8.281], [0.022, 4.007, -7.034], [4.034, 8.019, -7.034], [3.998, 4.036, -6.959], [8.009, 0.024, -6.959], [6.002, -0.002, -5.681], [6.038, 4.014, -5.705], [2.026, 0.002, -5.705], [1.99, 4.01, -5.681], [6.018, 6.018, -4.14], [6.018, 2.006, -4.14], [2.006, 6.018, -4.14], [2.006, 2.006, -4.14], [0.0, 6.018, -2.588], [0.0, 2.006, -2.588], [4.012, 6.018, -2.588], [4.012, 2.006, -2.588], [0.0, 0.0, -1.294], [8.024, 4.012, -1.294], [4.012, 8.024, -1.294], [4.012, 4.012, -1.294], [6.018, 0.0, 0.0], [6.018, 4.012, 0.0], [2.006, 0.0, 0.0], [2.006, 4.012, 0.0], [6.018, 6.018, 1.552], [6.018, 2.006, 1.552], [2.006, 6.018, 1.552], [2.006, 2.006, 1.552], [0.0, 6.018, 3.104], [0.0, 2.006, 3.104], [4.012, 6.018, 3.104], [4.012, 2.006, 3.104], [0.0, 0.0, 4.398], [8.024, 4.012, 4.398], [4.012, 8.024, 4.398], [4.012, 4.012, 4.398], [6.019, -0.051, 5.699], [6.017, 4.045, 5.691], [2.005, 0.034, 5.691], [2.007, 3.961, 5.699], [6.062, 2.002, 7.168], [2.05, 6.014, 7.168], [5.969, 6.003, 7.332], [1.957, 1.992, 7.332], [4.087, 1.991, 8.755], [0.076, 6.003, 8.755], [3.917, 6.076, 8.862], [7.929, 2.064, 8.861], [4.206, 3.971, 10.05], [0.195, 7.983, 10.05], [4.167, 0.156, 10.312], [0.156, 4.168, 10.312], [2.086, 0.568, 11.391], [6.097, 4.58, 11.391], [0.946, 2.459, 11.87], [4.958, 6.471, 11.87], [1.425, 5.377, 12.353], [5.437, 1.365, 12.353], [7.524, 7.411, 12.371], [3.512, 3.399, 12.371], [3.54, 5.473, 13.463], [7.552, 1.462, 13.463], [1.59, 7.492, 13.47], [5.602, 3.481, 13.471], [1.668, 3.52, 14.006], [5.68, 7.532, 14.006], [3.705, 1.566, 14.076], [7.717, 5.577, 14.076], [3.569, 7.46, 15.119], [7.581, 3.448, 15.119], [5.584, 5.431, 15.127], [1.572, 1.42, 15.127], [3.89, 3.774, 15.587], [1.882, 5.765, 15.619], [5.894, 1.754, 15.619], [7.902, 7.786, 15.587], [1.472, 3.346, 16.841], [7.496, 5.36, 16.862], [3.484, 1.348, 16.862], [5.484, 7.358, 16.841], [3.825, 5.7, 17.299], [1.814, 7.702, 17.288], [5.826, 3.69, 17.288], [7.837, 1.688, 17.299], [3.765, 3.64, 18.364], [1.766, 5.642, 18.374], [5.778, 1.631, 18.374], [7.776, 7.651, 18.364], [1.79, 1.661, 19.111], [7.795, 3.648, 19.094], [3.783, 7.659, 19.094], [5.802, 5.673, 19.111]]}, "structure_relaxed_in_r2scan": {"lattice_angstrom": [[8.024, 0.0, 0.0], [0.0, 8.024, 0.0], [0.922, -2.616, 35.526]], "species": ["P", "P", "P", "P", "Re", "Re", "Re", "Re", "Re", "Re", "Re", "Re", "P", "P", "Re", "Re", "P", "P", "Re", "Re", "P", "P", "In", "In", "In", "In", "P", "P", "P", "P", "Al", "Al", "Al", "Al", "P", "P", "P", "P", "In", "In", "In", "In", "P", "P", "P", "P", "Al", "Al", "Al", "Al", "P", "P", "P", "P", "In", "In", "In", "In", "P", "P", "P", "P", "Al", "Al", "Al", "Al", "P", "P", "P", "P", "In", "In", "In", "In", "P", "P", "P", "P", "Al", "Al", "Al", "Al", "P", "P", "P", "P", "P", "P", "P", "P", "Re", "Re", "Re", "Re", "Re", "Re", "Re", "Re", "P", "P", "P", "P", "Re", "Re", "Re", "Re", "Re", "Re", "Re", "Re", "P", "P", "P", "P", "Re", "Re", "Re", "Re", "Re", "Re", "Re", "Re"], "cartesian_positions_angstrom": [[0.837, 6.29, -15.2], [4.848, 2.279, -15.2], [2.906, 4.224, -15.175], [6.918, 0.212, -15.175], [4.555, 5.992, -14.962], [0.544, 1.98, -14.962], [2.58, 7.95, -14.924], [6.592, 3.938, -14.924], [4.902, 0.278, -13.626], [0.89, 4.289, -13.626], [2.871, 2.243, -13.622], [6.883, 6.255, -13.622], [2.62, 6.024, -13.313], [6.631, 2.012, -13.313], [4.712, 5.938, -12.264], [0.701, 1.926, -12.264], [4.248, 3.645, -12.249], [0.236, 7.657, -12.249], [2.603, 8.023, -12.109], [6.615, 4.011, -12.109], [4.858, 0.091, -11.258], [0.847, 4.103, -11.258], [6.073, 2.209, -9.968], [2.062, 6.221, -9.968], [6.095, 5.725, -9.808], [2.083, 1.713, -9.808], [4.024, 5.98, -8.298], [8.035, 1.968, -8.298], [0.066, 6.061, -8.303], [4.078, 2.05, -8.303], [0.031, 4.011, -7.026], [4.043, 8.023, -7.026], [4.0, 4.018, -6.967], [8.012, 0.006, -6.967], [6.012, -0.001, -5.68], [6.04, 4.012, -5.704], [2.028, 0.0, -5.704], [2.001, 4.011, -5.68], [6.018, 6.018, -4.14], [6.018, 2.006, -4.14], [2.006, 6.018, -4.14], [2.006, 2.006, -4.14], [0.0, 6.018, -2.588], [0.0, 2.006, -2.588], [4.012, 6.018, -2.588], [4.012, 2.006, -2.588], [0.0, 0.0, -1.294], [8.024, 4.012, -1.294], [4.012, 8.024, -1.294], [4.012, 4.012, -1.294], [6.018, 0.0, 0.0], [6.018, 4.012, 0.0], [2.006, 0.0, 0.0], [2.006, 4.012, 0.0], [6.018, 6.018, 1.552], [6.018, 2.006, 1.552], [2.006, 6.018, 1.552], [2.006, 2.006, 1.552], [0.0, 6.018, 3.104], [0.0, 2.006, 3.104], [4.012, 6.018, 3.104], [4.012, 2.006, 3.104], [0.0, 0.0, 4.398], [8.024, 4.012, 4.398], [4.012, 8.024, 4.398], [4.012, 4.012, 4.398], [6.019, -0.031, 5.71], [6.017, 4.061, 5.697], [2.005, 0.049, 5.697], [2.007, 3.981, 5.71], [6.044, 2.024, 7.174], [2.032, 6.036, 7.174], [5.984, 6.019, 7.333], [1.972, 2.007, 7.333], [4.088, 2.009, 8.784], [0.076, 6.021, 8.784], [3.92, 6.1, 8.857], [7.932, 2.088, 8.857], [4.201, 4.01, 10.045], [0.19, 8.022, 10.045], [4.15, 0.14, 10.306], [0.138, 4.152, 10.306], [2.074, 0.562, 11.392], [6.086, 4.574, 11.392], [0.987, 2.466, 11.885], [4.999, 6.478, 11.885], [1.432, 5.371, 12.34], [5.444, 1.359, 12.34], [7.522, 7.391, 12.346], [3.51, 3.379, 12.346], [3.546, 5.46, 13.467], [7.558, 1.448, 13.467], [1.57, 7.478, 13.5], [5.582, 3.466, 13.5], [1.692, 3.527, 14.044], [5.704, 7.539, 14.044], [3.712, 1.55, 14.113], [7.724, 5.562, 14.113], [3.549, 7.427, 15.058], [7.561, 3.415, 15.058], [5.564, 5.407, 15.088], [1.553, 1.395, 15.088], [3.909, 3.767, 15.613], [1.904, 5.765, 15.638], [5.916, 1.753, 15.638], [7.92, 7.779, 15.613], [1.482, 3.329, 16.857], [7.494, 5.347, 16.86], [3.482, 1.335, 16.86], [5.494, 7.341, 16.857], [3.824, 5.689, 17.322], [1.821, 7.683, 17.339], [5.833, 3.671, 17.339], [7.836, 1.677, 17.322], [3.747, 3.607, 18.377], [1.749, 5.603, 18.389], [5.761, 1.591, 18.389], [7.759, 7.618, 18.377], [1.77, 1.628, 19.121], [7.802, 3.652, 19.07], [3.79, 7.664, 19.07], [5.781, 5.64, 19.121]]}}, {"contact_face": "(001)", "contact_strains_percent": [2.9, -3.9], "area_angstrom2": 96.6, "formula": "Al24In24P90Re72", "electron_barrier_eV": 1.1, "hole_barrier_eV": 1.13, "interface_energy_J_per_m2": 1.68, "rough_electron_barriers_at_the_semiconductors_upper_and_lower_faces_from_the_field_in_its_middle_eV": [1.16, 1.04], "k_mesh": [4, 4, 1], "largest_force_eV_per_angstrom": 0.061, "relaxation_settled": true, "thickest_mixed_layer_angstrom": 0.0, "contact_atoms": 108, "contact_atoms_over_3.6_angstrom_from_the_semiconductors": 75, "structure_from_the_learned_potential": {"lattice_angstrom": [[4.012, 8.024, 0.0], [-8.024, 8.024, 0.0], [1.312, 3.168, 39.798]], "species": ["P", "P", "P", "P", "P", "P", "Re", "Re", "Re", "Re", "Re", "Re", "Re", "Re", "Re", "Re", "Re", "Re", "P", "P", "P", "P", "P", "Re", "Re", "P", "Re", "Re", "Re", "Re", "P", "P", "P", "P", "P", "In", "In", "In", "In", "In", "In", "P", "P", "P", "P", "P", "P", "Al", "Al", "Al", "Al", "Al", "Al", "P", "P", "P", "P", "P", "P", "In", "In", "In", "In", "In", "In", "P", "P", "P", "P", "P", "P", "Al", "Al", "Al", "Al", "Al", "Al", "P", "P", "P", "P", "P", "P", "In", "In", "In", "In", "In", "In", "P", "P", "P", "P", "P", "P", "Al", "Al", "Al", "Al", "Al", "Al", "P", "P", "P", "P", "P", "P", "In", "In", "In", "In", "In", "In", "P", "P", "P", "P", "P", "P", "Al", "Al", "Al", "Al", "Al", "Al", "P", "P", "P", "P", "P", "P", "P", "Re", "Re", "Re", "Re", "Re", "Re", "P", "P", "P", "P", "P", "P", "Re", "Re", "Re", "Re", "Re", "Re", "Re", "Re", "Re", "Re", "Re", "Re", "P", "P", "P", "P", "P", "P", "Re", "Re", "Re", "Re", "Re", "Re", "Re", "Re", "Re", "Re", "Re", "Re", "P", "P", "P", "P", "P", "P", "Re", "Re", "Re", "Re", "Re", "Re", "Re", "Re", "Re", "Re", "Re", "Re", "P", "P", "P", "P", "P", "P", "Re", "Re", "Re", "Re", "Re", "Re", "Re", "Re", "Re", "Re", "Re", "Re"], "cartesian_positions_angstrom": [[-1.256, 5.468, -15.75], [-3.246, 13.499, -15.749], [-5.928, 8.145, -15.72], [-4.599, 10.807, -15.709], [0.062, 8.192, -15.687], [-2.666, 2.754, -15.635], [-0.589, 12.088, -15.389], [2.799, 6.67, -15.36], [-1.939, 9.357, -15.359], [0.118, 1.335, -15.315], [-3.215, 6.691, -15.322], [1.447, 3.995, -15.312], [1.854, 8.868, -14.126], [0.566, 6.189, -14.077], [-5.52, 6.23, -14.053], [-4.185, 8.874, -14.033], [-0.814, 3.544, -14.023], [-2.787, 11.539, -14.025], [-2.811, 4.75, -13.773], [-4.808, 12.778, -13.686], [-1.399, 7.481, -13.669], [-3.512, 15.467, -13.628], [-6.168, 10.126, -13.624], [-0.69, 12.017, -12.626], [2.546, 6.758, -12.598], [0.268, 9.824, -12.59], [-0.141, 1.461, -12.554], [-3.335, 6.764, -12.556], [-2.069, 9.484, -12.501], [1.312, 4.058, -12.484], [-5.376, 6.028, -11.712], [-4.198, 8.787, -11.664], [-2.839, 11.613, -11.598], [-0.834, 3.624, -11.599], [1.858, 8.662, -11.458], [-2.068, 5.973, -10.236], [-5.866, 10.461, -10.236], [1.889, 5.708, -10.124], [-1.934, 9.708, -9.792], [-1.893, 2.281, -9.532], [-2.098, 13.938, -9.38], [-0.081, 6.025, -8.482], [-4.023, 10.046, -8.331], [0.269, 2.007, -8.317], [-3.885, 5.985, -8.243], [-4.258, 14.012, -8.255], [0.005, 10.095, -8.19], [0.034, 4.042, -7.067], [0.009, 7.976, -7.046], [-4.022, 8.047, -7.012], [-0.01, 0.026, -6.996], [-4.035, 11.994, -6.968], [-4.002, 4.053, -6.885], [-2.027, 12.044, -5.674], [-6.022, 8.008, -5.702], [1.988, 4.021, -5.688], [1.993, 8.022, -5.712], [-1.947, 4.007, -5.697], [-1.996, 8.027, -5.723], [-2.006, 10.03, -4.14], [-6.018, 6.018, -4.14], [-6.018, 10.03, -4.14], [2.006, 6.018, -4.14], [2.006, 10.03, -4.14], [-2.006, 6.018, -4.14], [0.0, 10.03, -2.588], [-4.012, 6.018, -2.588], [-4.012, 10.03, -2.588], [-4.012, 14.041, -2.588], [0.0, 2.006, -2.588], [0.0, 6.018, -2.588], [0.0, 12.035, -1.294], [-4.012, 8.024, -1.294], [-4.012, 12.035, -1.294], [0.0, 0.0, -1.294], [0.0, 4.012, -1.294], [0.0, 8.024, -1.294], [-2.006, 12.035, 0.0], [-6.018, 8.024, 0.0], [2.006, 4.012, 0.0], [2.006, 8.024, 0.0], [-2.006, 4.012, 0.0], [-2.006, 8.024, 0.0], [-2.006, 10.03, 1.552], [-6.018, 6.018, 1.552], [-6.018, 10.03, 1.552], [2.006, 6.018, 1.552], [2.006, 10.03, 1.552], [-2.006, 6.018, 1.552], [0.0, 10.03, 3.104], [-4.012, 6.018, 3.104], [-4.012, 10.03, 3.104], [-4.012, 14.041, 3.104], [0.0, 2.006, 3.104], [0.0, 6.018, 3.104], [0.0, 12.035, 4.398], [-4.012, 8.024, 4.398], [-4.012, 12.035, 4.398], [0.0, 0.0, 4.398], [0.0, 4.012, 4.398], [0.0, 8.024, 4.398], [-2.004, 12.005, 5.661], [-6.018, 8.015, 5.705], [2.004, 4.071, 5.721], [2.001, 7.97, 5.727], [-2.004, 3.964, 5.681], [-2.004, 8.041, 5.67], [-1.875, 6.008, 7.159], [-2.079, 13.985, 7.212], [-5.949, 10.058, 7.224], [-2.022, 10.034, 7.248], [1.952, 9.984, 7.263], [1.942, 6.026, 7.409], [-3.955, 5.961, 8.583], [0.02, 2.073, 8.73], [-0.074, 9.894, 8.852], [-3.968, 10.18, 8.841], [-3.99, 13.986, 8.897], [-0.107, 6.159, 8.98], [-4.083, 7.997, 9.786], [-3.797, 3.981, 9.857], [-7.856, 8.098, 9.975], [-0.074, 4.051, 10.073], [-4.146, 12.089, 10.518], [-0.271, 8.213, 10.701], [-2.003, 3.08, 11.083], [-5.876, 8.372, 11.133], [2.777, 7.412, 11.783], [1.515, 4.543, 11.823], [-0.724, 12.661, 11.886], [-2.038, 9.85, 11.882], [-3.24, 7.197, 11.933], [0.71, 6.709, 12.713], [-2.79, 11.984, 12.744], [1.986, 9.435, 12.814], [-4.175, 9.246, 12.826], [-0.694, 3.944, 12.833], [-5.434, 6.696, 12.842], [-3.716, 14.206, 12.914], [-1.237, 5.972, 13.883], [0.075, 8.686, 13.902], [-4.629, 11.312, 14.031], [-2.626, 3.351, 14.065], [-6.056, 8.625, 14.101], [-1.961, 9.854, 14.27], [1.41, 4.543, 14.271], [-0.648, 12.558, 14.289], [-3.252, 7.2, 14.305], [2.737, 7.257, 14.336], [0.009, 1.904, 14.362], [0.467, 6.754, 15.539], [-4.233, 9.404, 15.59], [1.779, 9.442, 15.613], [-0.853, 4.1, 15.617], [-2.862, 12.025, 15.619], [-5.512, 6.716, 15.639], [-4.785, 13.357, 15.864], [-0.213, 10.621, 15.984], [-2.858, 5.278, 15.975], [-7.521, 7.892, 15.983], [-1.518, 7.952, 15.98], [-6.194, 10.647, 16.021], [-0.031, 1.857, 17.131], [1.365, 4.615, 17.107], [-3.377, 7.218, 17.142], [2.632, 7.22, 17.132], [-2.052, 9.89, 17.142], [-0.684, 12.565, 17.147], [-2.369, 3.21, 17.885], [-1.029, 5.893, 17.864], [-5.722, 8.567, 17.887], [0.294, 8.566, 17.872], [-4.387, 11.234, 17.875], [-3.046, 13.905, 17.868], [-0.503, 3.941, 18.995], [0.834, 6.606, 18.99], [-3.851, 9.282, 19.009], [2.163, 9.277, 19.008], [-2.515, 11.952, 19.002], [-5.193, 6.602, 19.004], [-6.562, 10.756, 19.382], [-5.22, 13.426, 19.383], [-1.877, 8.075, 19.39], [-7.9, 8.072, 19.381], [-0.538, 10.744, 19.388], [-3.21, 5.403, 19.385], [-2.252, 3.166, 20.685], [-0.917, 5.843, 20.681], [-5.603, 8.52, 20.677], [0.424, 8.512, 20.682], [-4.261, 11.194, 20.672], [-2.927, 13.862, 20.678], [-0.279, 1.961, 21.058], [1.051, 4.638, 21.08], [-3.627, 7.31, 21.065], [2.382, 7.3, 21.079], [-2.288, 9.983, 21.065], [-0.95, 12.657, 21.059], [-6.432, 10.699, 22.19], [-5.106, 13.375, 22.203], [-1.75, 8.027, 22.185], [-7.785, 8.03, 22.185], [-0.418, 10.699, 22.188], [-3.098, 5.354, 22.19], [-0.75, 4.012, 22.927], [0.538, 6.652, 22.956], [-4.082, 9.376, 22.912], [1.92, 9.384, 22.94], [-2.753, 12.038, 22.922], [-5.458, 6.685, 22.917]]}, "structure_relaxed_in_r2scan": {"lattice_angstrom": [[4.012, 8.024, 0.0], [-8.024, 8.024, 0.0], [1.369, 3.201, 39.796]], "species": ["P", "P", "P", "P", "P", "P", "Re", "Re", "Re", "Re", "Re", "Re", "Re", "Re", "Re", "Re", "Re", "Re", "P", "P", "P", "P", "P", "Re", "Re", "P", "Re", "Re", "Re", "Re", "P", "P", "P", "P", "P", "In", "In", "In", "In", "In", "In", "P", "P", "P", "P", "P", "P", "Al", "Al", "Al", "Al", "Al", "Al", "P", "P", "P", "P", "P", "P", "In", "In", "In", "In", "In", "In", "P", "P", "P", "P", "P", "P", "Al", "Al", "Al", "Al", "Al", "Al", "P", "P", "P", "P", "P", "P", "In", "In", "In", "In", "In", "In", "P", "P", "P", "P", "P", "P", "Al", "Al", "Al", "Al", "Al", "Al", "P", "P", "P", "P", "P", "P", "In", "In", "In", "In", "In", "In", "P", "P", "P", "P", "P", "P", "Al", "Al", "Al", "Al", "Al", "Al", "P", "P", "P", "P", "P", "P", "P", "Re", "Re", "Re", "Re", "Re", "Re", "P", "P", "P", "P", "P", "P", "Re", "Re", "Re", "Re", "Re", "Re", "Re", "Re", "Re", "Re", "Re", "Re", "P", "P", "P", "P", "P", "P", "Re", "Re", "Re", "Re", "Re", "Re", "Re", "Re", "Re", "Re", "Re", "Re", "P", "P", "P", "P", "P", "P", "Re", "Re", "Re", "Re", "Re", "Re", "Re", "Re", "Re", "Re", "Re", "Re", "P", "P", "P", "P", "P", "P", "Re", "Re", "Re", "Re", "Re", "Re", "Re", "Re", "Re", "Re", "Re", "Re"], "cartesian_positions_angstrom": [[-1.261, 5.445, -15.698], [-3.263, 13.482, -15.706], [-5.979, 8.137, -15.717], [-4.61, 10.787, -15.69], [0.062, 8.146, -15.699], [-2.68, 2.752, -15.646], [-0.608, 12.082, -15.383], [2.756, 6.639, -15.361], [-1.957, 9.304, -15.372], [0.06, 1.316, -15.3], [-3.246, 6.66, -15.326], [1.422, 3.967, -15.332], [1.803, 8.861, -14.084], [0.555, 6.152, -14.09], [-5.535, 6.215, -14.053], [-4.21, 8.847, -14.069], [-0.842, 3.501, -14.029], [-2.788, 11.499, -14.078], [-2.859, 4.717, -13.758], [-4.842, 12.748, -13.684], [-1.452, 7.497, -13.708], [-3.505, 15.45, -13.578], [-6.201, 10.097, -13.625], [-0.747, 12.046, -12.59], [2.558, 6.745, -12.595], [0.196, 9.888, -12.599], [-0.173, 1.416, -12.542], [-3.366, 6.741, -12.572], [-2.142, 9.484, -12.49], [1.274, 4.033, -12.493], [-5.406, 6.063, -11.671], [-4.265, 8.769, -11.702], [-2.914, 11.606, -11.626], [-0.861, 3.644, -11.618], [1.77, 8.602, -11.474], [-2.074, 6.085, -10.217], [-5.765, 10.524, -10.209], [1.883, 5.669, -10.139], [-1.882, 9.714, -9.776], [-1.87, 2.277, -9.591], [-2.09, 13.892, -9.312], [-0.068, 6.025, -8.483], [-3.983, 10.061, -8.305], [0.281, 1.987, -8.36], [-3.877, 6.003, -8.22], [-4.277, 13.994, -8.251], [0.054, 10.11, -8.202], [0.045, 4.027, -7.082], [0.03, 7.984, -7.052], [-4.016, 8.061, -6.994], [-0.004, 0.02, -7.012], [-4.019, 11.999, -6.948], [-3.978, 4.058, -6.882], [-2.007, 12.044, -5.668], [-6.025, 8.012, -5.701], [1.991, 4.018, -5.685], [2.007, 8.025, -5.711], [-1.929, 4.007, -5.694], [-1.982, 8.029, -5.721], [-2.006, 10.03, -4.14], [-6.018, 6.018, -4.14], [-6.018, 10.03, -4.14], [2.006, 6.018, -4.14], [2.006, 10.03, -4.14], [-2.006, 6.018, -4.14], [0.0, 10.03, -2.588], [-4.012, 6.018, -2.588], [-4.012, 10.03, -2.588], [-4.012, 14.041, -2.588], [0.0, 2.006, -2.588], [0.0, 6.018, -2.588], [0.0, 12.035, -1.294], [-4.012, 8.024, -1.294], [-4.012, 12.035, -1.294], [0.0, 0.0, -1.294], [0.0, 4.012, -1.294], [0.0, 8.024, -1.294], [-2.006, 12.035, 0.0], [-6.018, 8.024, 0.0], [2.006, 4.012, 0.0], [2.006, 8.024, 0.0], [-2.006, 4.012, 0.0], [-2.006, 8.024, 0.0], [-2.006, 10.03, 1.552], [-6.018, 6.018, 1.552], [-6.018, 10.03, 1.552], [2.006, 6.018, 1.552], [2.006, 10.03, 1.552], [-2.006, 6.018, 1.552], [0.0, 10.03, 3.104], [-4.012, 6.018, 3.104], [-4.012, 10.03, 3.104], [-4.012, 14.041, 3.104], [0.0, 2.006, 3.104], [0.0, 6.018, 3.104], [0.0, 12.035, 4.398], [-4.012, 8.024, 4.398], [-4.012, 12.035, 4.398], [0.0, 0.0, 4.398], [0.0, 4.012, 4.398], [0.0, 8.024, 4.398], [-2.005, 12.017, 5.668], [-6.018, 8.014, 5.704], [2.005, 4.06, 5.715], [2.0, 7.981, 5.718], [-2.011, 3.962, 5.68], [-2.009, 8.04, 5.671], [-1.918, 6.002, 7.155], [-2.086, 13.997, 7.226], [-5.95, 10.052, 7.221], [-2.012, 10.034, 7.24], [1.939, 9.985, 7.265], [1.946, 6.025, 7.372], [-3.978, 5.958, 8.62], [0.017, 2.07, 8.714], [-0.079, 9.846, 8.864], [-3.966, 10.185, 8.832], [-4.018, 14.03, 8.91], [-0.108, 6.088, 8.929], [-4.123, 8.017, 9.803], [-3.818, 3.941, 9.873], [-7.86, 8.14, 10.009], [-0.115, 4.008, 10.094], [-4.06, 12.113, 10.471], [-0.182, 8.019, 10.604], [-2.034, 3.052, 11.083], [-5.891, 8.435, 11.163], [2.8, 7.383, 11.839], [1.494, 4.524, 11.867], [-0.714, 12.7, 11.907], [-2.054, 9.866, 11.888], [-3.229, 7.213, 11.943], [0.714, 6.73, 12.745], [-2.761, 11.974, 12.749], [1.99, 9.443, 12.832], [-4.189, 9.266, 12.847], [-0.707, 3.96, 12.846], [-5.417, 6.711, 12.841], [-3.704, 14.19, 12.942], [-1.249, 5.992, 13.875], [0.05, 8.701, 13.855], [-4.623, 11.335, 14.021], [-2.649, 3.367, 14.006], [-6.067, 8.621, 14.108], [-1.966, 9.884, 14.293], [1.408, 4.574, 14.306], [-0.679, 12.582, 14.336], [-3.278, 7.231, 14.327], [2.763, 7.256, 14.367], [-0.019, 1.941, 14.395], [0.478, 6.774, 15.561], [-4.235, 9.426, 15.601], [1.78, 9.451, 15.626], [-0.864, 4.133, 15.632], [-2.874, 12.027, 15.629], [-5.522, 6.763, 15.658], [-4.805, 13.358, 15.903], [-0.226, 10.638, 15.949], [-2.885, 5.299, 15.951], [-7.534, 7.923, 16.028], [-1.518, 7.968, 15.961], [-6.222, 10.662, 15.979], [-0.038, 1.892, 17.162], [1.338, 4.611, 17.127], [-3.387, 7.245, 17.141], [2.618, 7.24, 17.158], [-2.06, 9.911, 17.14], [-0.695, 12.577, 17.159], [-2.379, 3.236, 17.871], [-1.049, 5.919, 17.865], [-5.736, 8.6, 17.896], [0.279, 8.59, 17.874], [-4.402, 11.265, 17.882], [-3.061, 13.927, 17.865], [-0.51, 3.958, 18.993], [0.824, 6.625, 19.006], [-3.852, 9.304, 19.014], [2.159, 9.298, 19.008], [-2.516, 11.972, 19.002], [-5.2, 6.622, 18.998], [-6.563, 10.787, 19.391], [-5.226, 13.444, 19.385], [-1.88, 8.099, 19.392], [-7.905, 8.092, 19.388], [-0.543, 10.759, 19.376], [-3.22, 5.432, 19.377], [-2.228, 3.173, 20.687], [-0.895, 5.853, 20.687], [-5.578, 8.535, 20.692], [0.445, 8.508, 20.68], [-4.238, 11.196, 20.674], [-2.902, 13.86, 20.691], [-0.258, 1.973, 21.057], [1.076, 4.648, 21.066], [-3.603, 7.321, 21.058], [2.412, 7.314, 21.077], [-2.261, 9.995, 21.054], [-0.921, 12.667, 21.066], [-6.403, 10.705, 22.191], [-5.072, 13.378, 22.204], [-1.718, 8.032, 22.184], [-7.754, 8.038, 22.199], [-0.38, 10.697, 22.183], [-3.065, 5.366, 22.203], [-0.723, 4.04, 22.918], [0.576, 6.677, 22.95], [-4.059, 9.39, 22.919], [1.945, 9.383, 22.913], [-2.725, 12.045, 22.924], [-5.427, 6.707, 22.909]]}}], "notes_on_the_results": {"notes": ["the search could add or remove atoms at the chemical potentials given, as if from a reservoir, and the interface energy includes what that gained; had the two crystals been their only source, with pure elements left over or the alloy's proportions shifted, the same cells would give 1.54 J/m², or less if those elements reacted in turn", "along (001) this ordered alloy is a stack of pure planes, and the search tried only three of each face's four endings, so which parent compound's layer meets the contact, and a surplus of up to a plane, may come from that limit or from only a slight preference"]}, "run_times": ["structure search with the learned potential PET-MAD, 3 runs (122 to 210 atoms): 743 to 1,342 s each on 16 vCPUs (AMD EPYC, Intel Xeon).", "r²SCAN relaxation in our DFT code, 3 runs (122 to 210 atoms): 124 to 471 s each on 16 vCPUs (AMD EPYC, Intel Xeon).", "r²SCAN single point in our DFT code (145 atoms): 592 s on 16 vCPUs (AMD EPYC).", "r²SCAN single point in our DFT code (122 atoms): 177 s on 16 vCPUs (AMD EPYC).", "r²SCAN single point in our DFT code (210 atoms): 190 s on 60 vCPUs (AMD EPYC)."]}